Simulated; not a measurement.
{"formula": "GdPt2", "space_group": "Fd-3m", "property": "relaxed structure and ground state", "method": {"name": "PBEsol", "program": "dft", "in_general": "The crystal is relaxed with density functional theory in a plane-wave PAW code, using PBEsol, a GGA functional, with spin. DFT starts from a learned potential's guess (PET-MAD or PET-OMat) where that lies near the starting structure, and from the starting structure too where the guess goes far. A few collinear magnetic orders are tried wherever a moment survives, and the relaxation keeps the starting symmetry unless such an order lowers it. All this is at 0 K, for perfectly ordered crystals, without zero-point energy, spin–orbit coupling, a Hubbard U or long-range dispersion forces."}, "structure": {"origin_choice": 2, "cell": {"a": 7.617}, "sites": [["Gd", "8a", 0.125, 0.125, 0.125], ["Pt", "16d", 0.5, 0.5, 0.5]], "relaxed_in": "PBEsol", "starting_structure": "a measured one from the Crystallography Open Database", "before_relaxation": {"space_group": "Fd-3m", "origin_choice": 2, "cell": {"a": 7.634}, "sites": [["Gd", "8a", 0.125, 0.125, 0.125], ["Pt", "16d", 0.5, 0.5, 0.5]]}}, "values": {"volume_Å3_per_atom": 18.41, "density_g_per_cm3": 16.45, "formation_energy_eV_per_atom": -1.104, "band_gap_eV": 0.0, "magnetic_order": "antiferromagnetic", "net_spin_moment_μB_per_formula_unit": 0.0, "largest_atomic_spin_moment_μB": 6.94}, "measured": ["Measured at an unlisted temperature: a = 7.634 Å (Journal of Physics F 6, 1125, 1976; COD 1522996). The relaxed volume is 0.7% smaller."], "notes_on_the_results": {"notes": ["Relaxed GdPt₂: space group Fd-3m, 6 atoms in the primitive cell, 18.41 Å³ per atom, 16.45 g/cm³", "Neighbours: Gd has 12 Pt at 3.16 Å and 4 Gd at 3.30 Å. Pt has 6 Pt at 2.69 Å and 6 Gd at 3.16 Å [icosahedron].", "Formation energy: −1.104 eV per atom, from hcp Gd (space group P6_3/mmc, antiferromagnetic in PBEsol, unlike the real metal) and fcc Pt (space group Fm-3m).", "Magnetism: undecided, since the lowest states are too close to rank with confidence. One has a net moment of 7.0 μB per formula unit, and the results here are for another, which is antiferromagnetic, with no net moment. Spins are opposed in 3/4 of the Gd–Gd pairs at 3.30 Å. The spins form (111) layers 1.1 to 3.3 Å apart, two up and two down. The moments within atomic spheres, whose radii are about 0.4 of each atom's shortest bond and so grow with it, are Gd ±6.94 μB.", "This is the lowest state found from five collinear starts. On the structure relaxed from parallel spins, rougher runs with fewer k-points give the states these energies in meV per Gd, by the share of Gd–Gd pairs that are opposed: this order (3/4 at 3.30 Å), −1.3; half at 3.30 Å, −1.0; all at 3.30 Å, −0.9; parallel, 0. With the full k-points, and relaxed only where that promised a gain, this state lies 2.3 meV per Gd below parallel spins. This order promised next to none, so its structure is the one to which the parallel start relaxed. The list leaves out further states, from +0.3 up.", "Band gap (PBEsol): none, so it is a metal. The density of states at the Fermi level, averaged over about 0.1 eV, is 0.44 per eV per atom."]}, "run_times": {"this_calculation": ["PBEsol single point, 10 runs (spin-polarised): from 6 s (6 atoms, 7×7×7 k-mesh, light settings) to 19 s (12 atoms, 216 k-points, light settings) on 4 vCPUs, summing to 1.9 min.", "PBEsol single point (12 atoms, 512 k-points, spin-polarised): 29 s on 16 vCPUs (Intel Xeon).", "PBEsol relaxation (6 atoms, 7×7×7 k-mesh, spin-polarised, 5 steps): 13 s on 4 vCPUs (Intel Xeon).", "PBEsol single point with band energies (12 atoms, 512 k-points, bands at 98 k-points, spin-polarised): 41 s on 16 vCPUs (Intel Xeon).", "Together these used 27 vCPU-minutes."]}}